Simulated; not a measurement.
{"formula": "N2O3", "space_group": "P2_12_12_1", "property": "band gap under pressure", "method": {"name": "r²SCAN+rVV10, from cells of slightly less and more volume with the shape and atoms relaxed, at 0 K", "program": "dft", "known_error": "In our tests of r²SCAN on nine mostly stiff crystals without moments, the gap's dE/d ln V was on average 1.0 eV from the measured one and its dE/dP 7 meV per GPa, though a soft crystal's error per GPa can be many times that."}, "notes": ["Its molecules, chains or layers are only weakly bound to one another, so the modulus, and any slope per GPa, is rough."], "caution": "Some of these results are doubtful; see the notes after them.", "values": {"gap_slope_with_pressure_meV_per_GPa": -37.4, "gap_slope_with_log_volume_eV": 0.39, "least_direct_gap_slope_with_log_volume_eV": 0.32, "hydrostatic_bulk_modulus_GPa": 10.4}, "structure": {"cell": {"a": 5.013, "b": 6.192, "c": 8.493}, "sites": [["N", "4a", 0.0824, 0.006, 0.3464], ["N", "4a", 0.0828, 0.8505, 0.877], ["O", "4a", 0.0236, 0.4066, 0.5022], ["O", "4a", 0.0051, 0.72, 0.7819], ["O", "4a", 0.0646, 0.891, 0.4482]], "relaxed_in": "r²SCAN+rVV10", "starting_structure": "a calculated one from the Materials Project"}, "ground_state": {"method": "r²SCAN+rVV10", "program": "dft", "energy_above_hull_meV_per_atom": 168, "band_gap_eV": 1.43, "magnetic_order": "none"}, "notes_on_the_results": {"notes": ["With 2% less and more volume (steps of 0.02 in ln V), and the shape and atoms relaxed, the pressure changes by +0.22 and −0.19 GPa, which is a bulk modulus of 10.4 GPa. Each 1% of volume changes a by 0.28%, b by 0.32% and c by 0.40%.", "The r²SCAN+rVV10 gap changes by −6 meV when squeezed and by +9 meV when stretched, so dE/d ln V is 0.39 eV and dE/dP is −37.4 meV per GPa.", "The least direct gap changes by −5 meV when squeezed and by +8 meV when stretched, so its dE/d ln V is 0.32 eV and its dE/dP is −31.1 meV per GPa.", "A slope of under 1 eV in the volume is within the method's error, so even its sign is unsure.", "The remaining notes are on the crystal's structure and ground state.", "Learned potentials relaxed some other structures of this formula and put them higher, and DFT didn't calculate them, so one may still be lower.", "In our tests on crystals of molecules, so narrow a gap in r²SCAN+rVV10 was typically 25 to 40% narrower than HSE06's, which may itself be too narrow."]}, "run_times": {"this_property": ["r²SCAN+rVV10 relaxation in a fixed cell, 8 runs (20 atoms, 160 k-points): from 14 s (1 step) to 52 s (9 steps) on 16 vCPUs (Intel Xeon), summing to 4.3 min.", "r²SCAN+rVV10 single point with band energies, 3 runs (20 atoms, 36 k-points, bands at 47 k-points): 10 to 11 s each on 16 vCPUs (Intel Xeon), summing to 31 s.", "Together these used 78 vCPU-minutes."]}}